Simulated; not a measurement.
{"formula": "CaIn2Sn2", "space_group": "Cmcm", "property": "orbital make-up of the electronic states", "method": {"name": "r²SCAN, with Löwdin's projections of the states", "program": "our DFT code", "known_error": "In our tests on 61 crystals, our DFT code and VASP agreed within 0.05 eV on a centre and 1 point on a share nine times in ten, but another choice of orbitals often changes a share by 10 to 60% of itself, and typically moves a centre by 0.1 eV, or by 0.3 for an early metal's d and 0.7 for a metal's p."}, "notes": ["Our DFT code projects the states on free atoms' orbitals, made orthogonal by Löwdin's method, and our own script averages over energy, so counts and shares are approximate.", "A shell's centre is the mean energy of the middle 80% of its filled states, over all its element's atoms, and its marks are the means around their 10% and 90% points. Its count includes its share of the bonds, so a formally empty shell has one too.", "Energies are from the Fermi level, and states are counted down to −17 eV. A shell may have gaps between its marks, so its centre is a mean and needn't be a level. Weight in a distant band can pull a mark far out, and the centre too.", "Densities of states are of both spins, and are converged to about 5%, except beside narrow peaks and in dips. Those at the Fermi level are averaged over about 0.1 eV, so beside a steep edge they take in its tail.", "The rest of the states lies in shells that aren't named, such as most elements' outer s, or in no orbital, as between the atoms. Most metals' empty p shells aren't projected on, so their neighbours' counts and shares take in part of that weight.", "The empty d shell of Ca is projected on for the shares, and not for the counts.", "The d shell of Ca is wide enough to take in part of the neighbours' states, so its weight at the Fermi level can be too high.", "These states are calculated without spin–orbit coupling, which would split In 5p and Sn 5p.", "The remaining notes are on the crystal's structure and ground state.", "r²SCAN puts grey tin, the reference for Sn, about 0.1 eV per atom too far below white tin, the metal (against the real difference in Mehl et al., arXiv:2010.07168). So a metal's formation energy can be about 0.1 eV too high for each Sn atom, as our fit to measured intermetallics also finds, with a wide scatter. That changes its energy above the hull only where elemental Sn is a competing phase."], "structure": {"cell": {"a": 4.662, "b": 24.852, "c": 4.575}, "sites": [["Ca", "4c", 0, 0.1494, 0.25], ["In", "4c", 0, 0.5481, 0.25], ["In", "4c", 0, 0.9533, 0.25], ["Sn", "4c", 0, 0.356, 0.25], ["Sn", "4c", 0, 0.7497, 0.25]], "relaxed_in": "r²SCAN", "starting_structure": "a calculated one from the Alexandria database"}, "values": {"filled_shells": {"In 5s": {"electrons_per_atom": 1.3, "centre_eV": -4.9, "lower_mark_eV": -8.7, "upper_mark_eV": -1.1}, "In 5p": {"electrons_per_atom": 1.9, "centre_eV": -3.54, "lower_mark_eV": -8.1, "upper_mark_eV": -0.6}, "Sn 5s": {"electrons_per_atom": 1.7, "centre_eV": -6.81, "lower_mark_eV": -9.3, "upper_mark_eV": -2.3}, "Sn 5p": {"electrons_per_atom": 2.7, "centre_eV": -2.6, "lower_mark_eV": -6.8, "upper_mark_eV": -0.5}}, "states_at_the_fermi_level_per_eV_per_atom": 0.54, "mean_states_per_eV_per_atom_in_ranges_from_the_fermi_level": {"−1.5 to 0 eV": 0.45, "−0.3 to 0 eV": 0.53, "0 to 0.3 eV": 0.49, "0 to 1.5 eV": 0.51}, "shares_at_the_fermi_level_percent": {"Sn 5p": 40, "In 5p": 23, "Ca 3d": 14, "In 5s": 12, "Sn 5s": 6, "the rest": 5}, "states_at_the_fermi_level_per_eV_per_atom_of_its_element": {"Ca 3d": 0.37, "In 5s": 0.16, "In 5p": 0.31, "Sn 5s": 0.081, "Sn 5p": 0.54}}, "ground_state": {"method": "r²SCAN", "program": "our DFT code", "energy_above_hull_meV_per_atom": 101, "magnetic_order": "none"}, "notes_on_the_results": {"notes": ["Within 1.5 eV of the Fermi level the density of states, per eV and atom and averaged over about 0.1 eV, is highest (0.60) at +0.50 eV. Within 1.5 eV of the Fermi level it is lowest (0.36) at −0.90 eV."]}, "run_times": {"this_property": ["Our DFT code, r²SCAN single point with density of states, 2 runs (10 atoms, 8×8×8 k-mesh, 14×14×14 k-mesh for the density of states): 60 to 61 s each on 16 vCPUs (AMD EPYC).", "Of these, the runs added for the analysis of the shells (methods run: r²SCAN) used 16 vCPU-minutes.", "Of these, the runs added for the analysis of the Fermi level (methods run: r²SCAN) used 16 vCPU-minutes.", "A calculation may also rest on runs that weren't added for it."]}}